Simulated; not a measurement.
{"formula": "Mg(BF4)2", "space_group": "C2/m", "property": "Seebeck coefficient against doping and temperature", "of": {"carriers": "holes"}, "method": {"name": "Boltzmann equation at a constant relaxation time, on HSE06's bands with spin–orbit coupling, as our own script fitted them to its levels and r²SCAN's", "program": "The DFT code and BoltzTraP2 26.3.1", "known_error": "In our only tests with gaps over 1 eV in r²SCAN, on three oxides and TiCoSb, whose gaps reach 2.2 eV, it fell short of all 14 measured coefficients, typically by a third."}, "notes": ["BoltzTraP2 interpolated the bands from 167 k-points that symmetry leaves distinct, and misses further points near the edges by about 1 meV.", "Each mass is that of one parabolic band with as many holes and the same conductivity or Seebeck coefficient.", "The values without an axis are for grains of all orientations side by side. In so low a symmetry the axes are the conductivity's principal ones, which are found anew at each doping and temperature.", "While one sign of carrier conducts, the coefficient depends on how the relaxation time changes with energy, and not on its length. The second set of values has scattering in proportion to the density of states, which in doped crystals missed measurements by more, nearly always falling short, and sometimes had the wrong sign.", "Doping only moves the Fermi level in the static crystal's bands, which is crude at 10²¹ per cm³. Phonon drag and polarons are left out, and whether the crystal can be so doped or so heated isn't calculated.", "The remaining notes are on the crystal's structure and ground state.", "The gap of a halide in r²SCAN+rVV10 is typically 25 to 35% too narrow, by our tests."], "caution": "Some of these results are doubtful; see the notes after them.", "values": {"net_doping_per_cm3": [1e+18, 1e+19, 1e+20, 1e+21], "seebeck_coefficient_microvolt_per_K": {"300 K": [794, 596, 398, 198], "600 K": [863, 665, 467, 270], "900 K": [913, 715, 517, 320]}, "seebeck_coefficient_with_scattering_by_density_of_states_microvolt_per_K": {"300 K": [767, 569, 371, 172], "600 K": [832, 633, 435, 237], "900 K": [889, 690, 492, 296]}, "seebeck_coefficient_by_axis_microvolt_per_K": {"best conducting": {"300 K": [795, 597, 398, 198], "600 K": [849, 651, 452, 254], "900 K": [887, 689, 490, 292]}, "second": {"300 K": [788, 590, 391, 189], "600 K": [856, 657, 459, 262], "900 K": [920, 721, 523, 327]}, "third": {"300 K": [878, 680, 484, 308], "600 K": [978, 780, 582, 382], "900 K": [978, 780, 581, 381]}}, "conductivity_over_relaxation_time_1e18_per_ohm_m_s": {"300 K": [0.0029, 0.029, 0.28, 2.7], "600 K": [0.0017, 0.017, 0.17, 1.6], "900 K": [0.0013, 0.013, 0.13, 1.2]}, "conductivity_over_relaxation_time_by_axis_1e18_per_ohm_m_s": {"best conducting": {"300 K": [0.0043, 0.043, 0.43, 4.1], "600 K": [0.0025, 0.025, 0.25, 2.4], "900 K": [0.0017, 0.017, 0.17, 1.6]}, "second": {"300 K": [0.004, 0.04, 0.39, 3.7], "600 K": [0.0022, 0.022, 0.22, 2.1], "900 K": [0.0016, 0.016, 0.16, 1.6]}, "third": {"300 K": [0.00029, 0.0029, 0.029, 0.29], "600 K": [0.00046, 0.0046, 0.046, 0.48], "900 K": [0.00052, 0.0052, 0.052, 0.52]}}, "fermi_level_below_the_valence_band_top_eV": {"300 K": [-0.19, -0.13, -0.07, 0.0], "600 K": [-0.43, -0.31, -0.19, -0.07], "900 K": [-0.69, -0.51, -0.33, -0.15]}, "conductivity_mass_in_electron_masses": {"300 K": [9.9, 9.9, 9.9, 10], "600 K": [16, 16, 16, 17], "900 K": [22, 22, 22, 23]}, "seebeck_mass_in_electron_masses": {"300 K": [10, 10, 10, 9.4], "600 K": [8.8, 8.8, 8.8, 8.6], "900 K": [8.6, 8.6, 8.6, 8.6]}, "highest_power_factor_over_relaxation_time_1e10_W_per_m_K2_s": {"300 K": 11, "600 K": 12, "900 K": 13}, "doping_at_that_power_factor_per_cm3": {"300 K": 1e+21, "600 K": 1e+21, "900 K": 1e+21}, "seebeck_coefficient_at_that_power_factor_microvolt_per_K": {"300 K": 198, "600 K": 270, "900 K": 320}, "gap_of_these_bands_eV": 10.82}, "structure": {"cell": {"a": 8.75, "b": 5.094, "c": 5.433, "beta": 89.83}, "sites": [["Mg", "2a", 0, 0, 0], ["B", "4i", 0.3407, 0, 0.2979], ["F", "4i", 0.2017, 0, 0.1639], ["F", "4i", 0.3171, 0, 0.543], ["F", "8j", 0.0748, 0.2758, 0.777]], "relaxed_in": "r²SCAN+rVV10", "starting_structure": "a calculated one, made by putting other elements into a structure from the Materials Project or the Crystallography Open Database and relaxing it with the learned potential PET-OMat"}, "ground_state": {"method": "r²SCAN+rVV10", "program": "dft", "energy_above_hull_meV_per_atom": 0, "magnetic_order": "none"}, "notes_on_the_results": {"notes": ["The holes are so heavy that they may hop rather than move in bands, which the calculation assumes.", "The bands are r²SCAN's, corrected by a fit to HSE06's own levels at 58 k-points. Near the edges the fit misses a point that is left out of it by about 1 meV, on average.", "The bands have a gap of 10.82 eV, against a gap of 9.34 eV in r²SCAN with spin–orbit coupling.", "Within 0.3 eV of their top, the valence bands have maxima at the zone-boundary point k = (0, 0, 0.5) (one valley), at the zone-boundary point k = (1, 0, 0.5) (one valley, 0.13 eV lower), at a point near k = (0.01, 0.58, 0) (2 valleys, 0.15 eV lower) and at Γ (one valley, shared by 2 bands, 0.20 eV lower). Here k is in the reciprocal axes of the conventional cell. Valleys with a barrier of under 15 meV between them count as one.", "The highest power factor is sought among the dopings of 10¹⁷ to 10²¹ per cm³ that give the coefficient the carriers' own sign, and leave the Fermi level within 0.5 eV of the gap. At 300, 600 and 900 K it is still rising at one of those limits."]}, "run_times": {"this_property": ["r²SCAN single point, 2 runs (11 atoms): 6 s (72 k-points) and 13 s (300 k-points) on 4 vCPUs (AMD EPYC).", "r²SCAN single point with band energies, 2 runs (11 atoms, 72 k-points): 7 s (bands at 36 k-points) and 13 s (bands at 141 k-points) on 4 vCPUs (AMD EPYC).", "r²SCAN+SOC single point with band energies, 4 runs (11 atoms, 72 k-points): from 8 s (bands at 17 k-points) to 19 s (bands at 86 k-points) on 16 vCPUs (AMD EPYC), summing to 50 s.", "Gaussian-process model of a hybrid's correction to the bands, 3 runs: 1 to 2 s each on 4 vCPUs, summing to 4 s.", "HSE06+SOC single point with band energies, 2 runs (11 atoms, 48 k-points, light settings): 40 s (bands at 23 k-points) and 40 s (bands at 18 k-points) on 16 vCPUs (AMD EPYC).", "BoltzTraP2, band interpolation and Boltzmann transport (11 atoms, 10 bands, 167 irreducible k-points): 7 s on 4 vCPUs (AMD EPYC).", "BoltzTraP2, band interpolation and search for valleys (11 atoms, 10 bands, 167 irreducible k-points): 3 s on 4 vCPUs (AMD EPYC).", "Together these used 38 vCPU-minutes."]}}